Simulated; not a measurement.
{"formula": "LiBaScSe3", "space_group": "Cmcm", "property": "effective masses", "method": {"name": "r²SCAN without spin–orbit coupling or phonons, as the bare bands' conductivity masses, averaged over each edge's carriers at 300 K", "program": "The DFT code and BoltzTraP2 26.3.1", "known_error": "In our tests against HSE06 with spin–orbit coupling, r²SCAN's mean masses were 8% off for the electrons of 12 semiconductors and 13% off for the holes of nine, which were mostly too light."}, "notes": ["A carrier's mass is the harmonic mean over directions.", "The distance to the next band is the least at one k-point, among the states within 0.1 eV of the edge.", "Coordinates of k are in the reciprocal axes of the conventional cell.", "The remaining notes are on the crystal's structure and ground state.", "The gap in r²SCAN is typically 20 to 30% too narrow, by our tests."], "structure": {"cell": {"a": 4.136, "b": 13.9, "c": 10.281}, "sites": [["Li", "4c", 0, 0.4707, 0.25], ["Ba", "4c", 0, 0.7463, 0.25], ["Sc", "4a", 0, 0, 0], ["Se", "4c", 0, 0.0649, 0.25], ["Se", "8f", 0, 0.3717, 0.0511]], "relaxed_in": "r²SCAN", "starting_structure": "a calculated one from the Open Quantum Materials Database"}, "values": {"electron_mass_mₑ": 0.58, "electron_masses_by_direction_mₑ": {"along a": 0.34, "along b": 0.82, "along c": 1.0}, "electron_density_of_states_mass_mₑ": 0.64, "effective_density_of_conduction_states_at_300_K_per_cm3": 1.3e+19, "conduction_bottom_at": "zone-boundary point k = (0, 1, 0)", "distance_to_the_next_conduction_band_eV": 0.38, "hole_mass_mₑ": 0.54, "hole_masses_by_direction_mₑ": {"along c": 0.26, "along a": 0.9, "along b": 1.7}, "hole_density_of_states_mass_mₑ": 0.71, "effective_density_of_valence_states_at_300_K_per_cm3": 1.5e+19, "valence_top_at": "Γ", "distance_to_the_next_valence_band_eV": 0.06}, "ground_state": {"method": "r²SCAN", "program": "dft", "energy_above_hull_meV_per_atom": 7, "magnetic_order": "none"}, "run_times": {"this_property": ["r²SCAN single point with band energies (12 atoms, 48 k-points, bands at 42 k-points): 26 s on 4 vCPUs (Intel Xeon).", "r²SCAN single point with band energies, 5 runs (12 atoms, 48 k-points): from 9 s (bands at 128 k-points) to 31 s (bands at 320 k-points) on 16 vCPUs, summing to 91 s.", "BoltzTraP2, band interpolation and Boltzmann transport (12 atoms, 6 bands, 567 irreducible k-points): 14 s on 4 vCPUs (AMD EPYC).", "Together these used 27 vCPU-minutes."]}}